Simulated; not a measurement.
{"formula": "BaRh3Ga2", "space_group": "P6/mmm", "property": "plasma frequency and Fermi velocity", "method": {"name": "r²SCAN", "program": "The DFT code and BoltzTraP2 26.3.1", "known_error": "In our tests on 28 metals, its plasma frequencies missed the measured ones by 13% in the median and were mostly too high, most of all in the magnets Fe and FeSn, at 1.7 and 2.6 times the measured."}, "notes": ["BoltzTraP2 interpolated the bands from 190 irreducible k-points. The sums over the Fermi surface are at 300 K, without spin–orbit coupling. The plasma frequency is Drude's, unscreened. All electrons are taken to have one mean free path λ, which isn't calculated. Correlations that make electrons heavier are left out."], "values": {"plasma_frequency_eV": 5.16, "rms_fermi_velocity_1e5_m_per_s": 6.97, "resistivity_times_mean_free_path_1e-16_ohm_m2": 13.9, "lowest_plasma_frequency_eV": 3.4, "highest_plasma_frequency_eV": 7.54, "resistivity_times_mean_free_path_along_best_axis_1e-16_ohm_m2": 7.1, "resistivity_times_mean_free_path_along_worst_axis_1e-16_ohm_m2": 26.5}, "structure": {"cell": {"a": 5.811, "c": 3.755}, "sites": [["Ba", "1a", 0, 0, 0], ["Rh", "3g", 0.5, 0, 0.5], ["Ga", "2c", "1/3", "2/3", 0]], "relaxed_in": "r²SCAN", "starting_structure": "a calculated one from the Alexandria database"}, "ground_state": {"method": "r²SCAN", "program": "dft", "energy_above_hull_meV_per_atom": 0, "magnetic_order": "none"}, "notes_on_the_results": {"notes": ["The plasma frequency is 3.40 eV in the ab plane and 7.54 along c, with a root mean square of 5.16. On their own k-mesh, these sums have 0.38 states per eV and atom at the Fermi level.", "The resistivity times λ is 26.5 × 10⁻¹⁶ Ω m² in the ab plane and 7.10 along c, with a harmonic mean of 13.9."]}, "run_times": {"this_property": ["r²SCAN single point with band energies, 3 runs (6 atoms, 539 k-points): from 17 s (bands at 70 k-points) to 33 s (bands at 320 k-points) on 4 vCPUs (AMD EPYC), summing to 68 s.", "BoltzTraP2, band interpolation and Boltzmann transport, 2 runs (6 atoms, 4 bands): 9 s (190 irreducible k-points) and 10 s (70 irreducible k-points) on 4 vCPUs (AMD EPYC).", "Together these used 5.8 vCPU-minutes."]}}